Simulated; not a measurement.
{"formula": "Ca2MgZn7", "space_group": "P-4m2", "property": "plasma frequency and Fermi velocity", "method": {"name": "r²SCAN", "program": "The DFT code and BoltzTraP2 26.3.1", "known_error": "In our tests on 28 metals, its plasma frequencies missed the measured ones by 13% in the median and were mostly too high, most of all in the magnets Fe and FeSn, at 1.7 and 2.6 times the measured."}, "notes": ["BoltzTraP2 interpolated the bands from 693 irreducible k-points. The sums over the Fermi surface are at 300 K, without spin–orbit coupling. The plasma frequency is Drude's, unscreened. All electrons are taken to have one mean free path λ, which isn't calculated. Correlations that make electrons heavier are left out."], "values": {"plasma_frequency_eV": 6.61, "rms_fermi_velocity_1e5_m_per_s": 8.45, "resistivity_times_mean_free_path_1e-16_ohm_m2": 9.9, "lowest_plasma_frequency_eV": 6.13, "highest_plasma_frequency_eV": 6.84, "resistivity_times_mean_free_path_along_best_axis_1e-16_ohm_m2": 8.97, "resistivity_times_mean_free_path_along_worst_axis_1e-16_ohm_m2": 12.5}, "structure": {"cell": {"a": 4.16, "c": 11.177}, "sites": [["Ca", "2g", 0, 0.5, 0.2643], ["Mg", "1a", 0, 0, 0], ["Zn", "1b", 0.5, 0.5, 0], ["Zn", "1c", 0.5, 0.5, 0.5], ["Zn", "1d", 0, 0, 0.5], ["Zn", "2g", 0, 0.5, 0.6284], ["Zn", "2g", 0, 0.5, 0.8493]], "relaxed_in": "r²SCAN", "starting_structure": "a calculated one from the Alexandria database"}, "ground_state": {"method": "r²SCAN", "program": "dft", "energy_above_hull_meV_per_atom": 53, "magnetic_order": "none"}, "notes_on_the_results": {"notes": ["The plasma frequency is 6.84 eV in the ab plane and 6.13 along c, with a root mean square of 6.61. On their own k-mesh, these sums have 0.45 states per eV and atom at the Fermi level.", "The resistivity times λ is 8.97 × 10⁻¹⁶ Ω m² in the ab plane and 12.5 along c, with a harmonic mean of 9.90."]}, "run_times": {"this_property": ["r²SCAN single point with band energies (10 atoms, 256 k-points, bands at 50 k-points): 26 s on 4 vCPUs (AMD EPYC).", "r²SCAN single point with band energies, 6 runs (10 atoms, 256 k-points): from 10 s (bands at 320 k-points) to 27 s (bands at 693 k-points) on 16 vCPUs (AMD EPYC), summing to 1.8 min.", "BoltzTraP2, band interpolation and Boltzmann transport, 4 runs (10 atoms, 9 bands): from 12 s (50 irreducible k-points) to 19 s (270 irreducible k-points) on 4 vCPUs (AMD EPYC), summing to 59 s.", "Together these used 34 vCPU-minutes."]}}